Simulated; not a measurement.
{"formula": "Cs2RbK3I6", "space_group": "C2/m", "property": "orbital make-up of the electronic states", "method": {"name": "r²SCAN+rVV10, with Löwdin's projections of the states", "program": "our DFT code", "known_error": "In our tests on 61 crystals, our DFT code and VASP agreed within 0.05 eV on a centre and 1 point on a share nine times in ten, but another choice of orbitals often changes a share by 10 to 60% of itself, and typically moves a centre by 0.1 eV, or by 0.3 for an early metal's d and 0.7 for a metal's p."}, "notes": ["Our DFT code projects the states on free atoms' orbitals, made orthogonal by Löwdin's method, and our own script averages over energy, so counts and shares are approximate.", "A shell's centre is the mean energy of the middle 80% of its filled states, over all its element's atoms, and its marks are the means around their 10% and 90% points. Its count includes its share of the bonds, so a formally empty shell has one too.", "Energies are from the valence-band top, and states are counted down to −17 eV. A shell may have gaps between its marks, so its centre is a mean and needn't be a level. Weight in a distant band can pull a mark far out, and the centre too.", "The shares of the highest filled and the lowest empty state are means over any states that are degenerate with them. Those within 0.3 eV can differ, since a flatter band nearby can outweigh that state.", "The empty d shell of Cs isn't projected on, so the other atoms' shares take in part of that weight.", "These states are calculated without spin–orbit coupling, which would split Cs 5p, I 5p and Rb 4p.", "The remaining notes are on the crystal's structure and ground state.", "The gap of a halide in r²SCAN+rVV10 is typically 25 to 35% too narrow, by our tests.", "With spin–orbit coupling a gap in r²SCAN+rVV10 is usually too narrow, so it needn't be nearer the real one than the gap without."], "caution": "Some of these results are doubtful; see the notes after them.", "values": {"filled_shells": {"Cs 5p": {"electrons_per_atom": 6.0, "centre_eV": -6.9, "lower_mark_eV": -7.0, "upper_mark_eV": -6.8}, "Rb 4p": {"electrons_per_atom": 6.0, "centre_eV": -9.51, "lower_mark_eV": -9.7, "upper_mark_eV": -9.4}, "K 3p": {"electrons_per_atom": 6.0, "centre_eV": -12.24, "lower_mark_eV": -12.3, "upper_mark_eV": -12.2}, "I 5p": {"electrons_per_atom": 5.7, "centre_eV": -0.48, "lower_mark_eV": -0.9, "upper_mark_eV": -0.2}}, "shares_within_0.3_eV_of_the_valence_band_top_percent": {"I 5p": 98, "the rest": 2}, "shares_within_0.3_eV_of_the_conduction_band_bottom_percent": {"I 5p": 2, "the rest": 98}, "shares_of_the_highest_filled_state_percent": {"I 5p": 99, "the rest": 1}, "shares_of_the_lowest_empty_state_percent": {"the rest": 100}}, "structure": {"cell": {"a": 22.499, "b": 5.119, "c": 10.351, "beta": 103.99}, "sites": [["Cs", "4i", 0.3337, 0, 0.6659], ["Rb", "2a", 0, 0, 0], ["K", "2c", 0, 0, 0.5], ["K", "4i", 0.3325, 0, 0.1637], ["I", "4i", 0.1605, 0, 0.6003], ["I", "4i", 0.1689, 0, 0.0679], ["I", "4i", 0.4939, 0, 0.2538]], "relaxed_in": "r²SCAN+rVV10", "starting_structure": "a calculated one from the Alexandria database"}, "ground_state": {"method": "r²SCAN+rVV10", "program": "our DFT code", "energy_above_hull_meV_per_atom": 21, "magnetic_order": "none"}, "notes_on_the_results": {"notes": ["The highest energy at which Cs 5p holds most of the states is −6.81 eV, and the next band begins 5.60 eV above that. The highest energy at which Rb 4p holds most of the states is −9.41 eV, and the next band begins 2.40 eV above that. The highest energy at which K 3p holds most of the states is −12.16 eV, and the next band begins 1.35 eV above that.", "The rest of the states lies in shells that aren't named, such as most elements' outer s, or in no orbital, as between the atoms. At the conduction-band bottom it is so large that the named shells are a poor description. Most metals' empty p shells aren't projected on, so their neighbours' counts and shares take in part of that weight."]}, "run_times": {"this_property": ["Our DFT code, r²SCAN+rVV10 single point with density of states (12 atoms, 75 k-points, 726-point k-mesh for the density of states): 65 s on 16 vCPUs (AMD EPYC)."]}}